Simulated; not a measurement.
{"formula": "K2TcI2Br4", "space_group": "C2/m", "property": "refractive index and optical absorption", "method": {"name": "r²SCAN+rVV10 by independent particles, moved to HSE06's gap, without excitons, local fields, phonons or spin–orbit coupling", "program": "dft", "known_error": "We have no test on magnets, and in our tests on 54 other crystals with direct gaps over 1.2 eV, it missed the refractive index measured below the gap by 3% on average."}, "notes": ["In a magnet one shift for all transitions is crude, and those within an ion's own shell, which colour many such crystals, are missing. If p, d or f levels of I form a band edge, spin–orbit coupling mixes them, which can brighten a weak or forbidden transition, though not one that parity forbids.", "Spin–orbit coupling, which is left out, may change the gap and this spectrum.", "The onsets share the error of HSE06's gap. In our one test on a magnet of a 4d or 5d metal HSE06's gap was about 2 eV wider than the measured one, and in 44 magnetic insulators of 3d metals it missed by 0.7 eV on average.", "The remaining notes are on the crystal's structure and ground state.", "Without a U, the gap in r²SCAN+rVV10 of a compound with moments on an open d shell can be several times too narrow.", "With spin–orbit coupling a gap in r²SCAN+rVV10 is usually too narrow, so it needn't be nearer the real one than the gap without.", "r²SCAN+rVV10 can choose the wrong magnetic order, or give one to a crystal that really has none."], "values": {"refractive_index_at_long_wavelengths": 2.19, "electronic_permittivity": 4.77, "refractive_index_at_589_nm": 2.52, "refractive_index_at_589_nm_by_polarisation": {"at 15° from c": 2.4, "along b": 2.4, "at 50° from a": 2.75}, "birefringence_at_long_wavelengths": 0.169, "birefringence_at_589_nm": 0.354, "abbe_number": null, "onset_of_direct_absorption_at_1_per_μm_eV": 2.41, "onset_above_band_gap_eV": 0.06, "onset_of_direct_absorption_at_10_per_μm_eV": 2.48, "direct_absorption_at_589_nm_per_μm": 0, "efficiency_of_an_ideal_solar_cell_0.5_μm_thick_by_direct_absorption_percent": 14.2}, "structure": {"cell": {"a": 13.023, "b": 7.387, "c": 7.544, "beta": 124.51}, "sites": [["K", "4i", 0.25, 0, 0.7836], ["Tc", "2a", 0, 0, 0], ["I", "4i", 0.2504, 0, 0.3169], ["Br", "8j", 0.0328, 0.2404, 0.7993]], "relaxed_in": "r²SCAN+rVV10", "starting_structure": "a calculated one from the Alexandria database"}, "ground_state": {"method": "r²SCAN+rVV10", "program": "dft", "energy_above_hull_meV_per_atom": 10, "magnetic_order": "antiferromagnetic"}, "notes_on_the_results": {"notes": ["Every transition is moved up by 0.63 eV, which makes the least direct gap 2.36 eV, as in HSE06. That is also its band gap.", "The transition across r²SCAN+rVV10's least direct gap is weak: its Kane energy 2|p|²/m is 0.10 eV, as a mean over polarisations. That is summed over the 2 transitions within about 0.03 eV of the lowest. The first transition at that point whose mean Kane energy is 1 eV or more lies 0.81 eV higher.", "The polarisations' onsets lie close together: their spread, from where one reaches 1 per μm to where all do, is 0.07 eV.", "Up to 9 eV, the mean ε₂, smoothed by 0.1 eV, has 5 peaks, of which the lowest in energy and the most prominent are 5.0 at 2.6 eV, 4.5 at 4.0 eV, 3.0 at 5.5 eV and 2.4 at 6.3 eV.", "The mean index rises by 0.7005 from 656 to 486 nm, for an Abbe number of 2.2, which doesn't count, since the crystal absorbs at or near those wavelengths.", "Sunlight (AM1.5G) offers 8.1 mA/cm² above the band gap of 2.36 eV, of which a film 500 nm thick on a mirror, with no reflection at its front, absorbs 7.5. With only the radiative loss of a perfect absorber with that gap, a film's efficiency would be 14.2%."]}, "run_times": {"this_property": ["HSE06 single point with band energies (18 atoms, 18 k-points, bands at 8 k-points, spin-polarised): 42 s on 32 vCPUs (Intel Xeon).", "r²SCAN+rVV10 single point with independent-particle optics (18 atoms, 64 k-points, 208 bands, k·p interpolation between the k-points, spin-polarised): 4.1 min on 16 vCPUs (Intel Xeon).", "r²SCAN+rVV10 single point with independent-particle optics (18 atoms, 64 k-points, 1 k-point for the optics, 46 empty bands, spin-polarised): 37 s on 16 vCPUs (AMD EPYC).", "Together these used 98 vCPU-minutes."]}}